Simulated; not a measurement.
{"material": "amorphous SiO₂/largely crystalline HfO₂ with an oxide layer of 50% Ta and 50% Tl", "family": "dipole layers between amorphous silica and largely crystalline hafnia", "design": {"dopant": "Tl", "codopant": "Ta", "share": 50}, "added_cations_1e14_per_cm2": {"Ta": 3.63, "Tl": 3.63}, "method": "Learned potentials made this structure. NEP89 quenched the two films, and PET-MAD relaxed them, and then, with every mass set to 25 u, melted the middle of the stack at 5000 K, held it at 3200 K for 4.5 ps, cooled it to 1400 K in 9 ps and then to 100 K, and relaxed it. r²SCAN at 500 eV (PAW, Γ point, dipole correction) then relaxed it for up to 12 steps, towards 0.12 eV/Å. Atoms tagged 0 stayed where the potentials put them, and those tagged 2 moved as one body. The undoped stacks' and crystalline oxides' values were calculated beforehand in the DFT code, with the same PAW files. A threshold shift is the vacuum step of a blank, which is the same stack with a layer of HfO₂, less this stack's.", "check_against_measurements": "This method missed its check: for six elements, differences between mean shifts were 0.32 V off, where 0.25 was allowed and predicting no change gives 0.44. That supports a large change's direction, and not its size. The other quantities are unchecked. No measured shift was compared for Tl.", "limits": "There is no silicon channel, gate metal or fixed charge, and the layer was put at the interface by hand. The potentials have no explicit long-range electrostatics. PET-MAD's energies favour large dipoles more than r²SCAN's do, so it probably exaggerates differences between layers. The slab's free faces can set its gap. The melt's height is fixed by an assumed volume for each oxide, which the added thickness mostly repeats.", "note": "This is one small glass. Its step scatters from glass to glass by 0.6 to 1.2 V, depending on the layer, so only the mean of many is a prediction. A state's shares are as the DFT code divides it among the atoms, and another division would give other shares.", "zero_of_the_shifts": "The blank only adds HfO₂ to HfO₂, which should shift nothing, yet its vacuum step lies 0.26 ± 0.05 V from that of the stack with no layer, for an unknown cause. So the zero of these shifts is unsure by about that much, and those from the blank were mostly more negative than the measured ones.", "threshold_shift_of_all_cells_V": {"mean": -0.627, "standard_error": 0.073, "cells": 128, "mean_from_the_stack_with_no_layer": -0.362}, "r2SCAN": {"vacuum_step_hafnia_less_silica_eV": -0.975, "slab_gap_eV": 3.758, "highest_filled_state_shares": {"O": 0.72, "Si": 0.03, "Hf": 0.0, "Ta": 0.01, "Tl": 0.24}, "lowest_empty_state_shares": {"O": 0.31, "Si": 0.01, "Hf": 0.08, "Ta": 0.05, "Tl": 0.55}, "threshold_shift_V": -0.613, "largest_force_left_eV_per_angstrom": 0.117, "dopants": {"Ta": {"effective_coordination_number": 4.26, "oxygen_bond_angstrom": 1.886, "share_of_its_oxygens_on_Si": 0.06, "share_of_its_oxygens_on_Hf": 0.62}, "Tl": {"effective_coordination_number": 3.38, "oxygen_bond_angstrom": 2.609, "share_of_its_oxygens_on_Si": 0.23, "share_of_its_oxygens_on_Hf": 0.46}}, "Si_O_Si_bridges": 47, "oxygens_on_one_Si": 2, "O_O_bonds": 0}, "structure_from_the_learned_potentials": {"cell_angstrom": [10.5, 10.5, 29.0], "elements": "O Si O O Si O O O O O O O Si Si O O Si Si O O Si O O O O O O Si Si O Si Si O Si Si Si O Si O O O Si Si O O O O O Si Si O O Si Si O O O O O O Si O O O O Si O O O O Si O O O O Hf O O Hf O O O O O O O Hf O O O O O O Hf O O O O Hf O O O Hf Hf O O Hf Hf O O O O O O O O Hf O Hf O Hf Hf O Hf O Hf O Hf O Hf Hf O Hf O O Hf O Hf Hf O O Hf O Hf Ta O O O Ta Tl O O O Ta Tl O O Tl O O O Tl O Ta", "tags": "11101010001001110000010010011111101100010101111100010010000101001011001012222211221111222121212211221211112221111112122212222121211121212221121111111111111111111111", "positions_angstrom": [[2.442, 5.317, 10.067], [10.061, 6.686, 12.633], [10.047, 2.148, 10.66], [10.174, 3.996, 5.015], [6.137, 1.344, 11.589], [6.128, 1.006, 5.493], [5.729, 1.452, 10.016], [4.032, 7.667, 8.116], [0.287, 7.834, 7.331], [8.171, 8.088, 7.68], [5.454, 0.019, 12.2], [9.475, 1.37, 5.406], [5.433, 10.312, 6.387], [3.125, 4.056, 9.258], [9.786, 8.218, 9.613], [10.071, 10.292, 10.874], [9.619, 8.668, 8.08], [2.504, 10.096, 6.648], [2.319, 4.42, 5.393], [2.261, 8.677, 5.846], [0.765, 8.012, 5.786], [6.995, 6.871, 9.786], [1.303, 0.606, 6.276], [10.314, 9.224, 5.175], [8.574, 6.426, 11.958], [5.412, 8.695, 6.069], [7.575, 3.194, 5.317], [2.143, 5.023, 11.656], [4.931, 8.965, 11.897], [4.511, 3.842, 10.081], [7.032, 6.658, 11.387], [8.965, 0.972, 10.625], [10.312, 4.346, 9.603], [4.936, 7.294, 6.812], [4.995, 4.174, 11.603], [0.681, 3.176, 10.292], [6.409, 2.52, 7.619], [6.594, 1.3, 8.68], [6.242, 6.45, 7.259], [1.994, 2.846, 9.356], [8.523, 5.543, 8.239], [0.275, 8.821, 10.741], [10.264, 0.127, 6.06], [8.13, 1.027, 9.215], [1.401, 3.555, 11.711], [3.845, 8.524, 12.943], [6.163, 5.296, 11.728], [6.282, 7.973, 11.98], [9.132, 2.937, 5.723], [0.816, 5.0, 5.647], [6.099, 10.469, 7.87], [1.813, 8.533, 10.219], [6.217, 2.586, 5.994], [9.75, 4.507, 8.112], [0.965, 5.967, 12.167], [9.269, 3.171, 7.327], [0.504, 5.069, 7.245], [4.152, 6.164, 5.935], [0.719, 6.55, 5.083], [4.354, 8.989, 10.326], [3.755, 4.588, 6.166], [3.632, 4.825, 12.336], [2.544, 9.824, 8.241], [3.454, 4.271, 7.73], [10.469, 8.214, 12.217], [7.463, 6.754, 8.252], [5.56, 2.759, 12.214], [7.774, 1.173, 11.731], [3.888, 0.28, 6.246], [4.923, 3.544, 5.667], [3.198, 8.688, 9.232], [9.679, 10.195, 7.522], [1.136, 9.414, 18.31], [2.776, 2.409, 21.965], [0.051, 2.401, 22.16], [4.181, 7.65, 22.455], [2.809, 0.652, 23.916], [8.06, 0.653, 23.917], [10.331, 4.21, 18.599], [3.895, 7.632, 20.379], [0.044, 5.897, 22.164], [8.055, 4.152, 23.931], [4.148, 0.879, 16.653], [0.754, 2.366, 18.419], [9.137, 4.11, 20.306], [3.863, 5.999, 18.347], [9.428, 4.148, 22.456], [2.805, 4.149, 23.926], [0.37, 0.646, 23.975], [1.09, 5.843, 18.061], [2.768, 5.895, 21.968], [5.923, 2.363, 18.612], [8.018, 5.895, 21.97], [7.777, 5.894, 19.875], [8.027, 2.411, 21.97], [0.051, 9.396, 22.156], [6.621, 7.623, 20.26], [6.589, 4.203, 20.139], [1.518, 2.4, 23.548], [8.057, 7.648, 23.921], [1.406, 7.604, 20.006], [5.616, 7.655, 23.985], [5.18, 7.584, 18.819], [10.421, 0.49, 18.607], [9.815, 0.82, 16.602], [1.313, 4.214, 20.05], [4.181, 4.152, 22.455], [6.769, 2.403, 23.552], [5.297, 9.4, 22.164], [6.367, 5.97, 18.339], [1.393, 0.644, 20.116], [9.116, 5.924, 18.374], [9.173, 7.634, 20.319], [3.87, 4.14, 20.319], [10.447, 7.655, 16.522], [0.366, 7.649, 23.98], [5.133, 4.325, 18.644], [5.62, 0.652, 23.978], [9.432, 7.646, 22.452], [5.614, 4.152, 23.984], [7.76, 9.316, 19.858], [4.186, 0.654, 22.452], [2.805, 7.648, 23.923], [6.764, 5.901, 23.556], [5.302, 2.404, 22.162], [7.55, 2.378, 19.962], [5.294, 5.903, 22.169], [2.541, 9.424, 19.813], [2.775, 9.399, 21.967], [2.482, 5.887, 19.816], [10.414, 7.653, 18.59], [9.134, 0.75, 20.2], [1.517, 9.396, 23.548], [8.489, 2.865, 18.152], [8.027, 9.399, 21.968], [2.399, 2.436, 19.825], [0.363, 4.147, 23.982], [9.438, 0.648, 22.45], [6.767, 9.4, 23.55], [3.887, 0.764, 19.986], [9.104, 9.312, 18.364], [1.513, 5.896, 23.552], [3.918, 9.197, 18.337], [5.269, 0.329, 18.329], [3.31, 2.469, 16.246], [6.734, 0.818, 16.731], [5.755, 3.855, 16.652], [10.485, 4.156, 16.314], [10.176, 2.263, 15.47], [1.918, 1.12, 12.914], [10.244, 1.701, 13.782], [6.42, 9.121, 18.215], [6.631, 0.498, 19.989], [7.143, 2.6, 16.767], [8.257, 9.335, 15.782], [9.974, 6.308, 14.202], [2.164, 6.151, 15.261], [4.725, 5.679, 14.841], [1.624, 1.987, 15.647], [3.315, 3.217, 18.028], [8.292, 2.893, 15.336], [2.862, 8.86, 15.045], [3.944, 3.33, 14.812], [0.489, 6.015, 15.838]]}, "structure_after_r2SCAN": {"cell_angstrom": [10.5, 10.5, 29.0], "elements": "O Si O O Si O O O O O O O Si Si O O Si Si O O Si O O O O O O Si Si O Si Si O Si Si Si O Si O O O Si Si O O O O O Si Si O O Si Si O O O O O O Si O O O O Si O O O O Si O O O O Hf O O Hf O O O O O O O Hf O O O O O O Hf O O O O Hf O O O Hf Hf O O Hf Hf O O O O O O O O Hf O Hf O Hf Hf O Hf O Hf O Hf O Hf Hf O Hf O O Hf O Hf Hf O O Hf O Hf Ta O O O Ta Tl O O O Ta Tl O O Tl O O O Tl O Ta", "tags": "11101010001001110000010010011111101100010101111100010010000101001011001012222211221111222121212211221211112221111112122212222121211121212221121111111111111111111111", "positions_angstrom": [[2.409, 5.371, 10.031], [10.053, 6.802, 12.628], [10.04, 2.201, 10.728], [10.174, 3.996, 5.015], [6.11, 1.375, 11.58], [6.128, 1.006, 5.493], [5.716, 1.466, 10.004], [4.032, 7.667, 8.116], [0.287, 7.834, 7.331], [8.171, 8.088, 7.68], [5.434, 0.044, 12.186], [9.475, 1.37, 5.406], [5.433, 10.312, 6.387], [3.106, 4.088, 9.26], [9.792, 8.234, 9.613], [10.069, 10.347, 10.808], [9.619, 8.668, 8.08], [2.504, 10.096, 6.648], [2.319, 4.42, 5.393], [2.261, 8.677, 5.846], [0.765, 8.012, 5.786], [6.989, 6.897, 9.776], [1.303, 0.606, 6.276], [10.314, 9.224, 5.175], [8.587, 6.494, 11.928], [5.412, 8.695, 6.069], [7.575, 3.194, 5.317], [2.133, 5.125, 11.634], [4.934, 8.983, 11.892], [4.494, 3.882, 10.077], [7.041, 6.691, 11.374], [8.956, 1.026, 10.618], [10.294, 4.364, 9.607], [4.936, 7.294, 6.812], [4.989, 4.227, 11.592], [0.671, 3.218, 10.316], [6.409, 2.52, 7.619], [6.594, 1.3, 8.68], [6.242, 6.45, 7.259], [1.978, 2.878, 9.379], [8.523, 5.543, 8.239], [0.283, 8.88, 10.712], [10.264, 0.127, 6.06], [8.137, 1.081, 9.203], [1.395, 3.656, 11.715], [3.873, 8.518, 12.959], [6.187, 5.318, 11.705], [6.287, 8.003, 11.964], [9.132, 2.937, 5.723], [0.816, 5.0, 5.647], [6.099, 10.469, 7.87], [1.816, 8.548, 10.209], [6.217, 2.586, 5.994], [9.75, 4.507, 8.112], [0.963, 6.059, 12.188], [9.269, 3.171, 7.327], [0.504, 5.069, 7.245], [4.152, 6.164, 5.935], [0.719, 6.55, 5.083], [4.352, 8.99, 10.327], [3.755, 4.588, 6.166], [3.638, 4.951, 12.273], [2.544, 9.824, 8.241], [3.454, 4.271, 7.73], [10.472, 8.316, 12.198], [7.463, 6.754, 8.252], [5.528, 2.793, 12.201], [7.75, 1.206, 11.713], [3.888, 0.28, 6.246], [4.923, 3.544, 5.667], [3.201, 8.69, 9.229], [9.679, 10.195, 7.522], [0.832, 9.946, 18.292], [2.444, 2.942, 21.954], [-0.282, 2.934, 22.149], [3.848, 8.184, 22.444], [2.476, 1.185, 23.905], [7.728, 1.186, 23.906], [10.023, 4.723, 18.617], [3.572, 8.16, 20.367], [-0.288, 6.43, 22.153], [7.722, 4.685, 23.92], [3.87, 1.376, 16.618], [0.435, 2.887, 18.443], [8.808, 4.632, 20.298], [3.555, 6.521, 18.353], [9.095, 4.681, 22.444], [2.472, 4.682, 23.915], [0.037, 1.179, 23.964], [0.807, 6.354, 18.055], [2.435, 6.428, 21.957], [5.622, 2.881, 18.606], [7.685, 6.428, 21.959], [7.462, 6.414, 19.86], [7.695, 2.944, 21.959], [-0.282, 9.929, 22.145], [6.298, 8.145, 20.254], [6.266, 4.727, 20.134], [1.186, 2.933, 23.537], [7.725, 8.182, 23.91], [1.083, 8.129, 19.982], [5.283, 8.188, 23.974], [4.874, 8.104, 18.814], [10.11, 1.011, 18.611], [9.517, 1.325, 16.603], [0.997, 4.748, 20.054], [3.848, 4.685, 22.444], [6.437, 2.936, 23.541], [4.964, 9.933, 22.152], [6.064, 6.481, 18.321], [1.068, 1.157, 20.122], [8.825, 6.447, 18.376], [8.852, 8.165, 20.298], [3.55, 4.669, 20.309], [10.176, 8.131, 16.487], [0.033, 8.182, 23.969], [4.815, 4.843, 18.643], [5.288, 1.185, 23.967], [9.1, 8.18, 22.441], [5.281, 4.685, 23.973], [7.442, 9.835, 19.845], [3.854, 1.187, 22.44], [2.473, 8.182, 23.912], [6.432, 6.434, 23.544], [4.969, 2.937, 22.151], [7.229, 2.901, 19.956], [4.961, 6.436, 22.158], [2.225, 9.952, 19.798], [2.442, 9.932, 21.956], [2.174, 6.415, 19.815], [10.105, 8.188, 18.567], [8.806, 1.279, 20.189], [1.184, 9.929, 23.536], [8.168, 3.394, 18.148], [7.694, 9.932, 21.957], [2.081, 2.957, 19.818], [0.03, 4.68, 23.97], [9.105, 1.181, 22.439], [6.435, 9.934, 23.538], [3.564, 1.304, 19.962], [8.799, 9.834, 18.348], [1.181, 6.429, 23.541], [3.617, 9.725, 18.341], [4.966, 0.841, 18.311], [3.089, 2.992, 16.224], [6.463, 1.323, 16.739], [5.353, 4.303, 16.63], [10.228, 4.651, 16.37], [9.896, 2.797, 15.522], [1.668, 1.471, 13.171], [10.017, 2.269, 13.824], [6.122, 9.631, 18.195], [6.307, 1.009, 19.978], [6.819, 3.113, 16.763], [7.95, 9.811, 15.826], [9.918, 6.554, 14.207], [2.037, 6.662, 15.368], [4.562, 6.106, 14.675], [1.354, 2.529, 15.748], [3.008, 3.73, 18.022], [8.007, 3.425, 15.368], [2.738, 9.198, 14.911], [3.636, 3.753, 14.692], [0.348, 6.488, 15.925]]}, "run_times": ["melt and quench of 2 cells with the learned potential PET-MAD, 64 runs (164 atoms): 2,117 to 5,622 s each on 4 vCPUs (AMD EPYC, Intel Xeon).", "r²SCAN relaxation, 128 runs (164 atoms): 115 to 777 s each on 16 vCPUs (AMD EPYC, Intel Xeon).", "HSE06 single point, 4 runs (164 atoms): 643 to 810 s each on 16 vCPUs (AMD EPYC)."]}